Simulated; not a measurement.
{"material": "amorphous Si₇₂La₂₈ oxynitride with 69% N", "nominal_atomic_percent": {"La": 11.75, "N": 40.04, "O": 17.99, "Si": 30.22}, "how_its_cells_were_made": "The learned potential PET-MAD-S 1.6 cooled 6 melts of about 100 atoms (starting temperature 3700 to 4200 K) at 81 to 92 K/ps, with its pressure corrected to DFT's, to 45% of their starting temperature, and then to 300 K in a few ps. VASP, in r²SCAN+rVV10 without spin, then relaxed each glass's atoms and volume at 0 K. Springs kept the hot anions from pairing. So fast a quench leaves more disorder than a real glass has, and the composition may really crystallise or unmix.", "cell": "Number 2 of 6. One cell's values scatter about the glass's.", "atoms_in_the_cell": {"La": 12, "N": 40, "O": 18, "Si": 30}, "structure": {"method": "A learned potential's quench, last relaxed in r²SCAN+rVV10 by our DFT code.", "cubic_cell_side_angstrom": 11.019, "positions_angstrom": {"La": [[6.2, 10.78, 8.71], [3.28, 3.32, 7.86], [2.7, 2.65, 1.77], [10.9, 8.95, 9.7], [6.52, 9.46, 4.1], [4.01, 9.6, 10.92], [10.87, 7.33, 6.0], [1.01, 0.12, 5.53], [8.32, 4.86, 4.95], [5.39, 6.76, 8.31], [7.83, 1.5, 1.06], [5.01, 6.39, 2.35]], "N": [[8.33, 10.25, 5.37], [10.33, 3.52, 5.05], [5.96, 4.6, 6.79], [4.61, 9.28, 2.19], [8.4, 3.47, 7.64], [7.87, 2.31, 4.96], [5.95, 0.29, 6.13], [0.53, 4.33, 2.66], [2.72, 8.22, 9.21], [10.37, 4.67, 9.25], [11.02, 9.67, 1.59], [2.01, 8.64, 6.35], [10.28, 0.84, 4.13], [9.37, 6.08, 3.03], [6.33, 3.24, 0.27], [1.24, 5.45, 5.24], [8.39, 10.45, 2.67], [10.55, 9.13, 4.28], [4.12, 10.05, 7.86], [0.52, 3.55, 0.12], [3.06, 5.98, 7.45], [8.85, 6.34, 7.27], [2.07, 5.53, 9.99], [2.1, 2.75, 4.27], [9.98, 1.17, 6.7], [5.09, 2.59, 4.82], [9.57, 9.19, 7.57], [2.17, 9.38, 3.64], [0.99, 0.01, 10.48], [1.15, 2.32, 8.62], [3.21, 1.07, 6.17], [4.94, 5.7, 10.44], [0.57, 1.58, 1.8], [8.58, 8.07, 1.13], [8.64, 10.22, 10.87], [7.04, 5.85, 1.18], [1.3, 10.48, 7.97], [7.27, 5.02, 9.25], [5.7, 2.49, 8.62], [3.63, 3.17, 10.35]], "O": [[7.05, 7.39, 3.3], [3.71, 4.6, 5.38], [0.84, 7.21, 2.78], [6.0, 5.03, 4.08], [3.75, 0.74, 3.47], [10.91, 6.18, 0.65], [8.51, 7.77, 9.51], [4.25, 9.6, 5.2], [8.13, 0.57, 7.98], [9.22, 3.05, 1.62], [5.18, 0.82, 10.69], [9.67, 2.0, 9.5], [2.51, 10.84, 1.47], [3.52, 7.06, 4.77], [0.54, 7.06, 8.36], [6.24, 8.8, 10.35], [3.31, 4.92, 1.41], [6.9, 8.4, 7.5]], "Si": [[8.88, 5.03, 8.43], [0.46, 5.18, 10.53], [5.2, 2.46, 10.29], [8.09, 6.76, 2.14], [2.95, 8.59, 4.99], [9.09, 1.94, 7.94], [0.84, 3.97, 4.41], [10.9, 5.92, 2.33], [1.22, 0.71, 9.03], [5.27, 4.25, 5.28], [3.47, 1.9, 4.72], [6.7, 3.76, 8.07], [2.56, 9.31, 7.86], [6.42, 1.67, 5.34], [6.51, 4.93, 10.88], [9.2, 9.65, 1.42], [8.42, 7.92, 7.85], [10.82, 3.07, 1.64], [9.41, 10.43, 4.07], [9.6, 2.01, 5.1], [2.1, 6.7, 8.7], [2.77, 5.86, 5.76], [0.6, 8.81, 3.03], [10.96, 3.04, 9.6], [7.83, 8.68, 10.73], [0.86, 0.12, 1.13], [3.39, 10.26, 2.78], [4.34, 10.85, 6.37], [9.02, 10.63, 6.82], [3.51, 4.85, 10.79]]}}, "density": {"method": "The volume that VASP's r²SCAN+rVV10 gave after the learned potential's quench.", "known_error": "It was 4% from the measured density (root mean square) in 45 oxide glasses and dense films.", "g_per_cm3": 4.17}, "thermal_conductivity": {"method": "Calculated by the harmonic theory of Allen and Feldman, in r²SCAN+rVV10 without spin, by our plane-wave PAW DFT code. That relaxed the cell's atoms again at its volume, to 0.003 eV/Å, and found its force constants by perturbation theory, at 500 eV and Γ. They were interpolated to 4×4×4 wavevectors, with the long-ranged forces of the Born charges. A mode's diffusivity sums its couplings to the others by the heat flux, and we gave that sum's delta function a Gaussian's standard deviation of 1.5 meV, which is four spacings of the lower half of the modes. The modes have Bose–Einstein statistics, and the structure is frozen at every temperature. Anharmonicity, the long free paths of sound waves, any electrons' heat and a film's interfaces are left out.", "known_error": "It usually reads low, and it failed its check on films. For about 55 bulk oxide glasses at room temperature, it gave a median 0.8 of the measured value, and 0.65 to 1.1 for eight in ten. About a quarter of those were measured as diffusivities, which we multiplied by our own heat capacities. For 19 oxide and nitride films the median was 0.8 too, but that range was 0.5 to 1.6, and it predicted the changes between one laboratory's films no better than assuming none. In–Zn and In–Ga–Zn oxides read 0.45 to 0.75, and no oxide of Hf or Zr could be checked. Other temperatures are nearly unchecked, and the cold values can be much lower still, as Si₃N₄'s was at 100 K.", "at_300_k_w_per_m_k": 0.792, "along_x_y_and_z_at_300_k_w_per_m_k": [0.755, 0.889, 0.732], "by_temperature_w_per_m_k": {"100 K": 0.337, "150 K": 0.504, "200 K": 0.63, "250 K": 0.723, "300 K": 0.792, "400 K": 0.885, "500 K": 0.94, "600 K": 0.975}}, "dielectric_response": {"method": "Perturbation theory in r²SCAN+rVV10 by our DFT code, on a shifted 2×2×2 mesh, with the ions' part from the harmonic modes at Γ. One soft mode can dominate that part in a cell.", "known_error": "These weren't themselves checked against measurements. In 356 oxide cells both constants were a median 2% above those of a method in VASP, whose static constant erred by about 25% against measured oxides. That one was 1.6 to 1.8 times too high for five of nine films with much La or Zr, and only 0.4 to 0.6 of the four highest measured constants, those of Nb₂O₅, SrTa₂O₆, LaLuO₃ and a bismuth borate.", "electronic_dielectric_constant": 4.22, "static_dielectric_constant": 13.4, "mean_born_charges_e": {"La": 4.02, "N": -2.56, "O": -2.22, "Si": 3.14}}, "run_times": ["r²SCAN+rVV10 relaxation, perturbation theory with a field and Allen–Feldman sums in our DFT code (100 atoms): 465 s on 16 vCPUs (AMD EPYC)."]}